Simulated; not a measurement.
{"film": "amorphous InGaZnO₄", "defect": "two H in an oxygen vacancy", "method": "Plane-wave PAW DFT in VASP 6.6.1, with the potentials In_d, Ga_d_GW, Zn, O and H, at 450 eV, in a periodic amorphous cell of about 72 metal atoms, made self-consistent at the one k-point (¼, ¼, ¼). Each run begins with a rough one in PBEsol, which in a charged cell gives a BRMIX warning, as it starts from neutral atoms. Every run is a single point at a structure that r²SCAN relaxed in our DFT code, in a cell that a learned potential had quenched. A defect's structure is a minimum from a search about one site. It needn't be the lowest there, nor its charge the stable one. The cell has one defect for about 100 O, and a uniform background cancels any charge. Its O are matched to the perfect film's by the least movement, which also names any vacant site, and a distance from the defect is from the nearest of that site and its H. r²SCAN and LAK are meta-GGAs, and HSE06 is a screened hybrid. A shift is a core electron's binding energy, as XPS sees it, less its element's mean in the perfect cell. An initial-state shift has no hole, and is that of the depth of r²SCAN's 1s level, for the metals too. A shift with the hole comes from the cost in total energy of taking an electron from one atom's O 1s, In 3d, Ga 2p or Zn 2p shell and out of the cell, while the valence electrons relax, without spin, and the atoms and the other core electrons are held. That cost less the 1s level's depth is set against its mean over eight O, or two atoms of that metal, drawn at random from the perfect cell, and the difference is added to the initial-state shift. A defect's cell is aligned with the perfect one on the levels of the half of the atoms that lie furthest from the defect. The atoms described are any hydroxyl's O, the nearest metal to any H on metal and, where electrons are trapped, the nearby metal or pair of metals whose spheres gain most s electrons in r²SCAN. Beside an H, those must also match the metals that hold the electrons in our DFT code. If that leaves no O or no metal, the most changed one is added, which is that within 4 Å whose 1s level the defect moves most, up or down. In, Ga and Zn count as bonded to O within 2.65, 2.35 and 2.5 Å, and to H within 2.45, 2.2 and 2.25, and H to O within 1.3.", "film's_making": "The film is modelled by 8 cubic, periodic and stoichiometric cells of 168 atoms, with no surface and no hydrogen of their own. A learned potential cooled each from a melt, at 10 K/ps from 1,900 to 700 K, at no pressure. r²SCAN relaxed the cells to zero pressure, though a cube keeps a shear stress of about 1 GPa, and aged them: it put a vacancy (neutral, and +2) or a proton at each O, or a hydride beside each metal atom, relaxed, undid that and relaxed again, and kept any form that was over 0.04 eV lower with no O–O or metal–metal bond. A wider search can still find lower ones. A sputtered or ALD film isn't made so, and its structure may differ.", "known_errors": "An initial-state shift can have the wrong sign beside a defect: in our first 450 or so defects, r²SCAN's hole added 0.4 to 1.0 eV at a hydroxyl, and took 0.3 to 1.0 eV from a metal with trapped electrons, 0.2 ± 0.1 from a hydride's metal and 0.1 ± 0.2 from an O beside a vacancy. Beside a charged defect that was alone, with no free carriers, the shifts would be roughly 0.2 eV higher for each positive charge and lower for each negative one, which can be 100% of them, and that isn't added. The few drawn atoms leave the zero of the shifts with a hole unsure by about 0.04 eV, or 8% of a shift of 0.5 eV. In five defects' cells, a cutoff of 600 eV or four k-points moved r²SCAN's shifts by at most 0.01 eV, or 2% of their mean size. Between gases, such shifts were within about 5% of those of PySCF with all electrons, though each metal had only two or three gases. No larger cell was tried, and no second code has repeated a film.", "lab_check": "Against hydroxyls' measured O 1s shifts in eight crystalline hydroxides and oxyhydroxides, r²SCAN's were 14% (0.16 eV) off on average, mostly too small, which passes our bar of 25%. LAK's and HSE06's were 12% off. In amorphous InGaZnO₄, ZnGa₂O₄ and ZnAl₂O₄, seven separations of O 1s from a metal's line, less the same in that metal's own oxide, were 92% (0.23 eV) off in r²SCAN, which misses that bar, though the sources themselves scatter by 0.1 to 0.3 eV. The shifts of metal–metal bonds in GaSe and InSe had the right sign and were 33% too small, but are too few for a test. No shift at a vacancy or a hydride was checked.", "series": "XPS shifts: pairs of H in oxygen vacancies in amorphous InGaZnO₄", "cell": {"name": "cell 2, site 148", "atoms_with_no_defect": "In24 Ga24 Zn24 O96", "side_Å": 12.93, "film's_density_g/cm³": 5.84}, "charge": "0", "hydrogen_is": "two H on metals", "metals_about_the_vacant_site_in_the_perfect_film": "In2GaZn", "atoms_within_4_Å_of_the_defect_or_described_below,_by_their_numbers_in_this_cell,_xyz_in_Å": "the vacant site: 1.73 -1.58 -0.91; H 167: 0.00 0.00 0.00; H 168: 2.30 -1.68 -0.99; Ga 24: 3.37 -0.60 -1.68; Zn 50: -1.27 -0.32 1.10; Zn 64: -0.46 -1.04 -1.40; In 13: 2.08 -3.17 -2.34; O 93: 3.97 -0.17 0.07; O 112: 2.68 -1.30 -3.43; In 5: 0.70 -2.88 0.97; O 146: 0.22 -2.34 -2.85; O 78: -0.94 -2.40 -0.15; O 142: 1.70 -4.16 -0.47; O 135: 0.02 0.58 -2.63; O 130: -1.27 1.55 1.96; Ga 33: 0.97 2.05 -1.95; O 131: 4.16 -3.92 -1.78; O 120: 2.78 1.17 -1.91; O 115: 2.03 -1.83 2.14; O 147: -2.31 -0.51 -2.00; O 104: -0.59 -1.76 2.50; O 129: 5.08 -1.21 -2.40; O 111: -3.13 -0.47 0.60; Zn 55: 0.84 -0.74 -3.91; O 75: 1.39 2.97 -0.33; Zn 53: 3.23 -0.36 2.01; Ga 38: -1.88 1.29 -2.57; Ga 30: 5.64 -2.79 -1.60; In 20: -0.06 3.43 1.10; Zn 56: 3.56 -5.03 -0.31; O 126: -0.88 2.90 -2.09; O 107: 2.85 1.58 1.80; O 85: 6.00 -2.36 0.09", "about_this_form": ["The perfect film here is a lower form of the cell, to which the search for this defect led, though the drawn atoms are the first form's."], "atoms": [{"line": "O 1s of atom 78", "is": "the most changed O within 4 Å", "neighbours_(and_how_many_O_each_metal_has)": "Zn at 1.91 Å (4 O), In at 2.05 Å (5 O), In at 2.07 Å (6 O), Zn at 2.44 Å (4 O)", "from_the_defect_Å": 2.58, "in_the_perfect_film": "Zn at 1.90 Å (5 O), In at 2.10 Å (6 O), Zn at 2.13 Å (4 O), In at 2.17 Å (6 O)", "moved_from_there_Å": 0.38, "initial-state_shift_in_r²SCAN_eV": -0.8, "of_which_the_change_from_the_perfect_film_eV": -0.61, "shift_with_the_hole_eV": {"r²SCAN": -0.77, "LAK": -0.81, "HSE06": -0.81}}, {"line": "Zn 2p of atom 50", "is": "the nearest metal to an H on metal", "neighbours": "O at 1.93, 2.06, 2.11 and 2.44 Å; H at 1.71 Å; nearest metal Zn at 2.72 Å", "from_the_defect_Å": 1.71, "in_the_perfect_film": "O at 1.90, 2.00, 2.04 and 2.13 Å; nearest metal Zn at 2.96 Å", "moved_from_there_Å": 0.41, "initial-state_shift_in_r²SCAN_eV": -0.1, "of_which_the_change_from_the_perfect_film_eV": 0.01, "shift_with_the_hole_eV": {"r²SCAN": -0.43, "LAK": -0.43, "HSE06": -0.48}}, {"line": "Ga 2p of atom 24", "is": "the nearest metal to an H on metal", "neighbours": "O at 1.88, 1.90, 1.95 and 2.01 Å; H at 1.67 Å; nearest metal In at 2.95 Å", "from_the_defect_Å": 1.67, "in_the_perfect_film": "O at 1.88, 1.89, 1.90, 2.00 and 2.05 Å; nearest metal In at 2.95 Å", "moved_from_there_Å": 0.17, "initial-state_shift_in_r²SCAN_eV": 0.3, "of_which_the_change_from_the_perfect_film_eV": 0.28, "shift_with_the_hole_eV": {"r²SCAN": 0.07, "LAK": 0.09, "HSE06": 0.06}}], "other_atoms_within_4_Å": {"columns": "the atom (and its neighbours), its distance from the defect in Å, its initial-state shift in r²SCAN, and the change in that from the perfect film, in eV", "rows": ["Zn 64 (4 O and 1 H, was 5 O) 1.80 -0.08 0.15", "In 13 (5 O and 1 H, was 6 O) 2.03 0.20 0.28", "O 93 (In2GaZn) 2.49 -0.27 0.02", "O 112 (In2GaZn) 2.50 0.24 0.03", "In 5 (5 O, was 6 O) 2.51 0.06 0.09", "O 146 (InZn3) 2.57 0.04 0.09", "O 142 (In3Zn) 2.61 0.28 0.17", "O 135 (Ga2Zn2) 2.69 0.26 -0.18", "O 130 (In3Zn) 2.80 -0.04 -0.07", "Ga 33 (5 O) 2.99 0.03 0.01", "O 131 (In2GaZn) 3.01 0.64 0.05", "O 120 (In2Ga2) 3.03 0.24 0.09", "O 115 (InGaZn) 3.08 -0.28 0.04", "O 147 (Ga3Zn) 3.10 0.26 0.05", "O 104 (In2GaZn) 3.11 -0.17 0.18", "O 129 (In2Ga2) 3.15 0.39 0.16", "O 111 (GaZn2) 3.22 -1.02 0.01", "Zn 55 (4 O) 3.24 -0.07 -0.13", "O 75 (In2GaZn) 3.29 0.19 -0.03", "Zn 53 (4 O) 3.41 -0.28 0.06", "Ga 38 (5 O) 3.43 0.60 0.00", "Ga 30 (4 O) 3.57 0.04 0.08", "In 20 (5 O) 3.60 0.51 -0.07", "Zn 56 (4 O) 3.64 0.46 0.09", "O 126 (Ga3Zn) 3.68 0.59 0.00", "O 107 (InGaZn) 3.72 -0.48 -0.03", "O 85 (In2Ga) 3.91 -0.38 0.01"]}, "initial-state_shifts_in_r²SCAN_of_the_cell's_95_O": {"mean_change_from_the_perfect_film_of_the_18_within_4_Å_eV": 0.0, "greatest_eV": {"here": 0.78, "at_the_same_sites_in_the_perfect_film": 0.75}, "number_over_+0.8_eV": {"here": 0, "at_the_same_sites_in_the_perfect_film": 0}}, "mean_seconds_for_one_hole_on_16_vCPUs,_with_the_last_two_starting_from_r²SCAN's_orbitals": {"the start in PBEsol": 341, "r²SCAN": 585, "LAK": 675, "HSE06": 3064}, "run_times": ["r²SCAN ground state, with core levels and field gradients, in VASP, 2 runs (168 to 169 atoms): 748 to 843 s each on 16 vCPUs (AMD EPYC).", "single points with a core hole in r²SCAN, then LAK, then HSE06, in VASP, 3 runs (169 atoms): 2,355 to 6,839 s each on 16 vCPUs (AMD EPYC, Intel Xeon).", "LAK ground state, with core levels and field gradients, in VASP (169 atoms): 901 s on 16 vCPUs (AMD EPYC).", "HSE06 ground state, with core levels and field gradients, in VASP (169 atoms): 3,290 s on 16 vCPUs (AMD EPYC)."]}